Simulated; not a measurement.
{"formula": "Tl2SiS3", "space_group": "P-1", "property": "point defect", "of": {"defect": "interstitial Tl"}, "method": {"name": "r²SCAN+rVV10 supercell at one k-point, searched from several starting structures in PBEsol, corrected for its size, and set against HSE06's band edges", "program": "VASP 6.6.1, with our DFT code for the band edges and the permittivity, and pydefect 0.10.1 for the correction"}, "notes": ["Charges from +1 to −1 were calculated, in a supercell of 48 atoms whose images lie 10.7 Å apart. There, at one mean-value k-point, away from Γ, VASP relaxed seven defect structures with PBEsol, and then, with r²SCAN+rVV10, the best at each charge that the defect held. A relaxation stops, often at its first step in the second functional, once it is predicted to gain under 4 meV more in the first or 8 meV in the second, and that gain is counted. One that runs out of steps may have up to 50 meV left. The size correction (after Kumagai and Oba) uses a static permittivity of 12 to 22 by axis.", "The remaining notes are on the crystal's structure and ground state.", "The gap in r²SCAN+rVV10 is typically 20 to 30% too narrow, by our tests.", "With spin–orbit coupling a gap in r²SCAN+rVV10 is usually too narrow, so it needn't be nearer the real one than the gap without."], "caution": "Some of these results are doubtful; see the notes after them.", "structure": {"cell": {"a": 6.549, "b": 6.681, "c": 8.328, "alpha": 68.2, "beta": 90.86, "gamma": 68.52}, "sites": [["Tl", "2i", 0.0592, 0.1115, 0.1713], ["Tl", "2i", 0.3112, 0.2574, 0.6098], ["Si", "2i", 0.4538, 0.4318, 0.1789], ["S", "2i", 0.1277, 0.5076, 0.2269], ["S", "2i", 0.2996, 0.7474, 0.5977], ["S", "2i", 0.479, 0.7511, 0.9962]], "relaxed_in": "r²SCAN+rVV10", "starting_structure": "a calculated one from the Materials Project"}, "values": {"host_band_gap_eV": 2.64, "stable_charges": null, "transition_levels": [{"charges": "+1/0", "above_valence_band_eV": 2.5, "below_conduction_band_eV": 0.14, "kind": "probably a shallow donor"}], "formation_energy_with_fermi_level_at_valence_band_top_eV": {"+1": -0.43, "0": 2.08, "-1": 4.82}, "formation_energy_with_fermi_level_in_mid_gap_eV": 0.89, "growth_for_these_energies": {"favours_the_defect": "most", "chemical_potentials_from_elements_at_0_K_eV": {"Tl": -0.08}, "in_equilibrium_with": ["elemental Si", "solid Tl₄SiS₄ from the Materials Project"]}, "opposite_growth": {"chemical_potentials_from_elements_at_0_K_eV": {"Tl": -0.84}, "in_equilibrium_with": ["elemental S", "solid Tl₂Si₂S₅ from OQMD"], "adds_to_formation_energy_eV": 0.77}, "unpaired_electrons": {"+1": 0, "0": 1}}, "ground_state": {"method": "r²SCAN+rVV10", "program": "our DFT code", "energy_above_hull_meV_per_atom": 0, "magnetic_order": "none"}, "notes_on_the_results": {"notes": ["Aligned by the mean electrostatic potential, HSE06's valence-band top lies 0.21 eV below r²SCAN+rVV10's, and its conduction-band bottom 0.18 eV above r²SCAN+rVV10's, whose gap is 2.25 eV with the supercell's settings. These values leave out spin–orbit coupling, which narrows the ground state's gap by 0.13 eV. Unless it is said below, a deep level stays put while those edges move, so its depth changes by that edge's shift.", "No negative state was found to be stable in the gap (though the crossing (0/−1) lies only 0.11 eV inside the conduction band). At a charge of 0 the electron has a wide orbital made of the band's own states, so that electron's energy is counted from the conduction-band bottom, and moves with it from r²SCAN to HSE06.", "At a charge of +1, it has 5 S at 2.86 to 3.46 Å and 2 Tl at 3.06 to 3.13 Å, and one Tl atom has moved 1.1 Å away from it. At a charge of 0, with one unpaired electron and 49% of the atoms' spin on three Tl, it has 4 S at 2.87 to 3.28 Å and 2 Tl at 3.02 to 3.10 Å, and one Tl atom has moved 1.4 Å away from it.", "At a charge of −1 it or the atoms near it can rearrange, but the best such structure that was found misses being stable by 0.11 eV where it comes nearest: it has 4 S at 2.92 to 3.36 Å, 4 Tl at 3.04 to 3.39 Å and 2 Si at 3.24 Å, and 2 Tl atoms have moved 0.8 to 0.9 Å away from it.", "From its element at 0 K, whatever else that would form, it costs 0.08 eV less.", "At a charge of −1 at least one starting structure didn't settle, or rearranged the whole cell, and is left out.", "A separate search, for the crystal's doping limits, found this defect lower, with a formation energy at the valence-band top of −0.66 eV at a charge of +3. So which charges are stable isn't settled, nor is any level or energy that this undercuts.", "These numbers aren't settled, and are only for information. The charges that came out stable are +1 and 0.", "With the Fermi level less than 0.43 eV above the valence-band top its energy is below zero, so it would form until it had pushed the Fermi level back.", "The level (+1/0) is probably shallow, since nearly all of its depth is the correction for the cell's size. Each charge's spin was chosen at a k-point that splits degenerate levels, and in PBEsol unless another came close there, so a higher one may be the true one. Only its likeliest places were calculated, so a lower one may have been missed. Only the nearest neighbours are listed, so longer bonds may be left out. In such a compound of Tl, HSE06's gap may be too wide as well as too narrow, and the levels' depths err with it. The edges' error also passes into the formation energies of charged states, and of those with a shallow or localised carrier.", "The remaining notes are on the crystal's structure and ground state.", "Learned potentials relaxed some other structures of this formula and put them higher, and DFT didn't calculate them, so one may still be lower."], "on_the_method": {"known_error": "This sort of defect wasn't checked systematically, but donors' levels deeper than 0.1 eV were 0.4 eV from measured ones on average, and anion vacancies' 0.6 eV; formation energies were 0.5 eV off for Schottky and Frenkel pairs, nearly all in halides, and a like calculation of neutral oxygen vacancies was 0.8 eV off."}}, "run_times": {"this_property": ["Our DFT code, r²SCAN single point (12 atoms, 36 k-points): 9 s on 4 vCPUs (AMD EPYC).", "Our DFT code, r²SCAN single point (12 atoms, 120 k-points): 8 s on 16 vCPUs (AMD EPYC).", "Our DFT code, r²SCAN single point with band energies, 2 runs (12 atoms, 36 k-points): 6 s (bands at 53 k-points) and 10 s (bands at 102 k-points) on 16 vCPUs (AMD EPYC).", "Our DFT code, r²SCAN single point with band energies, 2 runs (12 atoms, 36 k-points): 12 s (bands at 15 k-points) and 16 s (bands at 30 k-points) on 4 vCPUs (AMD EPYC).", "Our DFT code, HSE06 single point with band energies (12 atoms, 36 k-points, bands at 4 k-points): 2.4 min on 16 vCPUs (AMD EPYC).", "Our DFT code, r²SCAN single point with band energies (12 atoms, 60 k-points, bands at 4 k-points): 11 s on 4 vCPUs (AMD EPYC).", "Our DFT code, r²SCAN DFPT Γ-point phonons, permittivity and Born charges with their ground state (12 atoms, 48 k-points, further k-points of its own for the field's response): 44 s on 16 vCPUs (AMD EPYC).", "Our DFT code, r²SCAN DFPT Γ-point phonons with their ground state (12 atoms, 210 k-points): 83 s on 16 vCPUs (AMD EPYC).", "pydefect, finite-size charge corrections, 7 runs: 2 to 3 s each on 4 vCPUs (AMD EPYC), summing to 19 s.", "Its runs, timed or not, include those on the perfect crystal, and any on an element, but not those behind its hull of competing phases."]}}